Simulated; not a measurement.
{"material": "amorphous Si₆₀B₄₀ at 1.956 g/cm³", "family": "covalent amorphous films", "design": {"base": "B", "second": "Si", "second_percent": 60, "third": null, "third_percent": 0, "fourth": null, "fourth_percent": 0, "packing": 83}, "nominal_atomic_percent": {"B": 40.0, "Si": 60.0}, "method": "Learned potentials (NEPs) cooled 6 melts of about 100 atoms (starting temperature 2200 to 2400 K) at 5.1 to 21 K/ps, at the design's density. Of several coolings of each, the amorphous one of lowest energy was annealed by the learned potential PET-MAD. The amorphous ones were 6 from NEP89. r²SCAN+rVV10 then relaxed each glass's atoms at 0 K. Springs hindered gas molecules from forming while it was hot, and where there is Si they also hinder any O from bonding to C or H. The density is an input. So fast a quench leaves far more dangling bonds than a real film has, and the composition may really crystallise or unmix. VASP then calculated the cells in r²SCAN+rVV10 at one k-point, without spin. A cell counts as relaxed if no force is over 0.15 eV/Å. A learned potential proposes how the ions follow a strain or a field, and directions in which it slides are pinned. That can leave one cell's modulus a fifth too high. The moduli are Voigt's averages, an upper bound. Neighbours are counted within 0.4 Å of the sum of their covalent radii but not across four-membered rings, and their means are over the atoms other than hydrogen. The mean bond length averages each kind of bond's median, and leaves out bonds to hydrogen. The formation energy is from the elements' crystals and molecules, whose runs had their own cutoff and k-meshes, with no correction. The electrons' responses are plain r²SCAN's. The spectrum is of independent electrons on a finer mesh, with the empty bands raised by HSE06's shift. The index is at 633 nm, from ε∞ in a finite field, with that spectrum's dispersion. A defect's absorption can pull a cell's index below √ε∞.", "check_against_measurements": {"summary": "Against measurements on deposited films, at their measured densities, this method's mean error, and its root-mean-square error in a change, were: Young's modulus 15% high and 31% (9 cases, and 4 with no value); index 31% high and 76% (10 cases, and 7 with no value); dielectric constant κ 4% low and 23% (13 cases, and 1 with no value). Over amorphous materials of all sorts, they were 1% high and 2% for 50 bond lengths, and 1% high and 13% for 53 coordination numbers. The index did no better than predicting no change. No formation energy or thermal conductivity was compared.", "properties": {"Young's modulus": {"bar": "missed, with an error in a change of 31%, against a bar of 22% and 143% for predicting no change", "least_change_taken_as_resolved": "37%"}, "dielectric constant κ": {"bar": "missed, with an error in a change of 23%, against a bar of 15% and 40% for predicting no change", "least_change_taken_as_resolved": "27%"}, "mean bond length": {"bar": "missed, with an error in a change of 2.7% among films, against a bar of 2% and 22% for predicting no change", "least_change_taken_as_resolved": "4%"}, "mean coordination number": {"bar": "missed, with an error in a change of 13% (15% among films), against a bar of 10% and 69% for predicting no change", "least_change_taken_as_resolved": "17%"}}, "failed": {"refractive index": "an error in a change of 76%, against a bar of 3.5% and 18% for predicting no change"}}, "caution": "Some of these results are doubtful; see the notes after them.", "density_g_per_cm3": {"mean": 1.956, "standard_error": 0.0, "cells": 3}, "youngs_modulus_gpa": {"mean": 106.538, "standard_error": 1.774, "cells": 3}, "mean_coordination": {"mean": 4.493, "standard_error": 0.033, "cells": 3}, "mean_bond_length_angstrom": {"mean": 2.12, "standard_error": 0.008, "cells": 3}, "formation_energy_ev_per_atom": {"mean": 0.395, "standard_error": 0.028, "cells": 3}, "pressure_gpa": {"mean": -5.715, "standard_error": 0.255, "cells": 3}, "reuss_lower_bound_on_youngs_modulus_gpa": 104.029, "neighbours": {"B": {"B": {"number": 3.617, "median_distance_angstrom": 1.802}, "Si": {"number": 1.658, "median_distance_angstrom": 2.086}}, "Si": {"B": {"number": 1.106, "median_distance_angstrom": 2.086}, "Si": {"number": 2.867, "median_distance_angstrom": 2.415}}}, "notes_on_the_results": {"remarks": ["At this density 3 of the 6 melts ended with a large hole, or with no network that runs through the cell in all three directions, and are left out.", "Cell 3 gave no response to a field. Its gap in r²SCAN is under 0.25 eV, which is too narrow for a finite field.", "Cell 1's response to a field is kept, but is doubtful. Its gap in r²SCAN is under 0.25 eV on the spectrum's finer mesh, and defect levels often inflate such a cell's ε∞, which here is 15.6.", "The cells that count have small voids, as 5% of their volume lies over 2.5 Å from any atom.", "HSE06's highest filled and lowest empty levels at Γ, which may be a defect's, lie 0.59, 0.42 eV apart in the cells. It puts the six levels on each side of the gap 0.32 eV further apart, on average, than r²SCAN does."]}, "run_times": ["melt and quenches on learned NEPs in LAMMPS, and an anneal on PET-MAD-S 1.6, 6 runs (100 atoms): 3,287 to 5,472 s each on 4 vCPUs (AMD EPYC).", "r²SCAN+rVV10 relaxation in VASP, 3 runs (100 atoms): 331 to 1,174 s each on 16 vCPUs (AMD EPYC, Intel Xeon).", "r²SCAN response to a field in VASP (100 atoms): 1,554 s on 16 vCPUs (AMD EPYC).", "r²SCAN+rVV10 force constants in VASP (100 atoms): 387 s on 16 vCPUs (Intel Xeon).", "r²SCAN+rVV10 elastic constants in VASP, 3 runs (100 atoms): 692 to 1,141 s each on 16 vCPUs (AMD EPYC, Intel Xeon).", "HSE06 levels in VASP, 2 runs (100 atoms): 93 to 118 s each on 16 vCPUs (AMD EPYC, Intel Xeon).", "r²SCAN optical spectrum in VASP, 2 runs (100 atoms): 405 to 450 s each on 16 vCPUs (AMD EPYC).", "r²SCAN response to a field in VASP, with no result: 249 s on 16 vCPUs (AMD EPYC)."]}